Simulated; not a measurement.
{"formula": "Rb2KZrOF5", "space_group": "I4mm", "property": "refractive index and optical absorption", "method": {"name": "r²SCAN by independent particles, moved to HSE06's gap, without excitons, local fields, phonons or spin–orbit coupling", "program": "dft", "known_error": "In our tests on 54 crystals with direct gaps over 1.2 eV, it missed the refractive index measured below the gap by 3% on average, while Abbe numbers were about a quarter too high, and absorption near the edge was often only half the measured."}, "notes": ["The onsets share the error of HSE06's gap. In our tests on 19 crystals other than halides to which it gave over 6 eV, HSE06 missed the measured gap, mostly an edge of absorption, by 0.65 eV on average, and was usually too narrow.", "The remaining notes are on the crystal's structure and ground state.", "The gap of a halide in r²SCAN is typically 25 to 35% too narrow, by our tests."], "values": {"refractive_index_at_long_wavelengths": 1.5, "electronic_permittivity": 2.24, "refractive_index_at_589_nm": 1.51, "refractive_index_at_589_nm_by_polarisation": {"across c": 1.48, "along c": 1.56}, "birefringence_at_long_wavelengths": 0.078, "birefringence_at_589_nm": 0.084, "abbe_number": 65, "onset_of_direct_absorption_at_1_per_μm_eV": 6.51, "onset_above_band_gap_eV": 0.19, "onset_of_direct_absorption_at_10_per_μm_eV": 7.69, "direct_absorption_at_589_nm_per_μm": 0, "efficiency_of_an_ideal_solar_cell_0.5_μm_thick_by_direct_absorption_percent": 0.0}, "structure": {"cell": {"a": 6.44, "c": 9.246}, "sites": [["Rb", "4b", 0, 0.5, 0], ["K", "2a", 0, 0, 0.2339], ["Zr", "2a", 0, 0, 0.7499], ["O", "2a", 0, 0, 0.9513], ["F", "2a", 0, 0, 0.5107], ["F", "8c", 0.2245, 0.2245, 0.7212]], "relaxed_in": "r²SCAN", "starting_structure": "a calculated one from the Materials Project"}, "ground_state": {"method": "r²SCAN", "program": "dft", "energy_above_hull_meV_per_atom": 32, "magnetic_order": "none"}, "notes_on_the_results": {"notes": ["Every transition is moved up by 0.96 eV, which makes the least direct gap 6.32 eV, as in HSE06. That is also its band gap.", "The transition across r²SCAN's least direct gap, at Γ, is weak: its Kane energy 2|p|²/m is 0.20 eV, as a mean over polarisations (0.00 across c and 0.59 along c). The first transition at that point whose mean Kane energy is 1 eV or more lies 1.36 eV higher.", "Some polarisation reaches 1 per μm at 6.46 eV, and at 6.83 eV all of them do, a spread of 0.37 eV. By axis, it is first reached at 6.46 eV across c and 6.83 eV along c.", "Up to 13 eV, the mean ε₂, smoothed by 0.1 eV, has peaks of 3.6 at 7.9 eV, 2.4 at 9.7 eV, 2.0 at 10.6 eV and 2.7 at 12.1 eV."]}, "run_times": {"this_property": ["HSE06 single point with band energies (10 atoms, 3×3×3 k-mesh, bands at 4 k-points): 6 s on 16 vCPUs (AMD EPYC).", "r²SCAN single point with independent-particle optics (10 atoms, 5×5×5 k-mesh, 83 bands, k·p interpolation between the k-points): 50 s on 4 vCPUs (Intel Xeon).", "r²SCAN single point with independent-particle optics (10 atoms, 5×5×5 k-mesh, 1 k-point for the optics, 28 empty bands): 24 s on 4 vCPUs (Intel Xeon).", "Together these used 6.5 vCPU-minutes."]}}